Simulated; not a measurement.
{"formula": "CaLa4Y3Te8", "space_group": "R-3m", "property": "optical response and colour of a metal", "method": {"name": "r²SCAN+rVV10", "program": "dft", "known_error": "In our tests on 21 metals, its reflectance near 633 nm missed the measured one by 4 percentage points in the median, but by 19 to 28 in copper, TiN and AuAl₂, and in an earlier test by 38 in VN."}, "notes": ["The spectrum is that of independent particles, without local fields or spin–orbit coupling. The free electrons' damping isn't calculated, but taken as 0.1 eV. The transitions between bands are smeared by 0.1 eV, and their lifetimes, which would smooth peaks and dips, are left out.", "A reflectance is a flat surface's at normal incidence, and the colour is that of its mirror reflection in daylight. They and ε are means over polarisations. The film is free-standing and has that mean ε, and the sunlight is AM1.5G. The sphere is far smaller than the wavelength, and a value for a range is a mean over photon energy. The dip is the lowest clear local minimum from 390 to 750 nm, and its place is only rough.", "r²SCAN+rVV10 misplaces the f levels of La, so the transitions from or to them are unreliable.", "The lowest plasmon is taken as the first energy at which ε₁ rises through zero with an ε₂ under 2, or under 5 if that zero is sharp. The strongest peak of energy loss can lie far higher. Over 8 eV ε₁ often grazes zero, so the plasmon can be many eV wide, and another zero could have counted. Its energy hasn't been tested against measurement."], "values": {"unscreened_plasma_energy_of_free_electrons_eV": 4.19, "least_unscreened_plasma_energy_over_polarisations_eV": 4.09, "polarisation_of_plasmon_and_onset": "none, as they are those of the mean ε", "lowest_plasmon_eV": 14.99, "interband_onset_eV": null, "reflectance_percent": {"450 nm": 14, "550 nm": 14, "633 nm": 29, "650 nm": 31}, "permittivity_at_633_nm": {"ε1": -0.51, "ε2": 3.4}, "dip_in_reflectance": {"wavelength_nm": 500, "reflectance_percent": 10}, "interband_ε2": {"0.5 eV": 14, "0.75 eV": 3.9, "1 eV": 2.3, "1.25 eV": 2.0, "1.5 eV": 2.6, "2 eV": 3.0, "3 eV": 1.9, "5 eV": 9.7}, "plasmonic_quality_−ε1/ε2_at_633_nm": 0.15, "colour_CIELAB": {"L*": 48, "a*": 21, "b*": 7, "C*": 22}, "sunlight_absorbed_by_an_opaque_piece_percent": 52, "daylight_through_a_10_nm_film_percent": 77, "width_of_hyperbolic_range_eV": 0.0, "absorption_of_a_small_sphere_in_water_um2_per_um3": {"400 to 700 nm": 18, "700 to 1350 nm": 24}, "mean_interband_ε2_from_800_to_2500_nm": 3.7}, "structure": {"cell": {"a": 8.887, "c": 22.134}, "sites": [["Ca", "3a", 0, 0, 0], ["La", "3b", 0, 0, 0.5], ["La", "9d", 0.5, 0, 0.5], ["Y", "9e", 0.5, 0, 0], ["Te", "6c", 0, 0, 0.2557], ["Te", "18h", 0.1661, 0.8339, 0.5889]], "relaxed_in": "r²SCAN+rVV10", "starting_structure": "a calculated one from the Alexandria database"}, "ground_state": {"method": "r²SCAN+rVV10", "program": "dft", "energy_above_hull_meV_per_atom": 20, "magnetic_order": "none"}, "notes_on_the_results": {"notes": ["The free electrons' plasma energy is 4.19 eV (4.1 across c and 4.4 along c). The mean ε₁ first rises through zero at 2.06 eV, but with an ε₂ of 3.0 that is too damped to count as a plasmon. With such a loss a zero counts only if its width is under a fifth of its energy, and this one's width is 1.16 eV. The lowest zero that is sharp, or has little loss, is the plasmon at 14.99 eV.", "Up to 8 eV, the mean ε₂ of the transitions between bands has local peaks of 3.6 at 1.8 eV and 9.8 at 5.0 eV. It is already over 1 at 0.3 eV, the lowest energy that is looked at, so no onset is given. A clear window, in which it stays under 1 just above the plasmon, is looked for only where the plasmon lies under 5 eV.", "At 633 nm, depending on the polarisation, it reflects 32% across c and 24% along c, a contrast of 7 points by the unrounded values.", "Between 0.5 and 5 eV, a small sphere of it in water absorbs with its most prominent peak at 1.53 eV, where its cross-section for each volume is 54 μm² per μm³ and ε is −3.7 + 2.3i for the polarisation that absorbs most. The sphere's plasmon needs ε₁ near −3.5 and a small ε₂.", "From 6.30 eV to 6.52 eV, ε₁ is negative for one polarisation and positive for another, and that is the widest of several such stretches. But to count as hyperbolic it has to be larger in size than ε₂ in both, and no such range is 0.05 eV wide. Within that stretch it comes nearest at 6.40 eV, where ε is 0.45 + 7.3i across c and −0.49 + 8.1i along c."]}, "run_times": {"this_property": ["r²SCAN+rVV10 single point with independent-particle optics (16 atoms, 5×5×5 k-mesh, 311 bands, k·p interpolation between the k-points): 1.9 min on 16 vCPUs (Intel Xeon)."]}}